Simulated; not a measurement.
{"formula": "HfMn5Al7", "space_group": "Imm2", "property": "relaxed structure and formation energy", "method": {"name": "r²SCAN", "program": "dft", "known_error": "On magnetic metals in our tests, it missed measured formation enthalpies by 0.08 eV per atom and volumes by 2% on average. Its competing phases and elements may have used any of our builds. Put on one zero, their energies agreed within 0.13 meV per atom in nine of ten, but about one magnetic run in fifty ended in another state."}, "notes": ["A learned potential took the relaxation's first steps, and DFT finished it. No distortion of lower symmetry was looked for, except any that an order of spins or orbitals brings, so the crystal may be unstable against one.", "The values with spin–orbit coupling rest on a further run, with no atom moved and the spins started along c. All the others leave it out.", "The hull is built from a list of measured and predicted phases of these elements, in the same method. Most of those were relaxed by a learned potential and then loosely by DFT, which in a few left the potential's cell as it was.", "In our tests the cohesive energies of 22 transition metals missed by 0.4 eV per atom on average, and a compound carries its elements' errors in proportion.", "The states at the Fermi level are averaged over about 0.1 eV.", "A label such as Mn1 counts that element's sites, in the structure's order.", "The formation energy is relative to hcp Hf, antiferromagnetic δ-Mn (lower in r²SCAN than its usual form) and fcc Al.", "Our list of phases has no other structure of this formula, so none was compared.", "r²SCAN can give a metal moments that are too large, or that the real one lacks, and can choose the wrong order."], "caution": "Some of these results are doubtful; see the notes after them.", "structure": {"cell": {"a": 5.069, "b": 8.659, "c": 8.686}, "sites": [["Hf", "2a", 0, 0, 0], ["Mn", "2b", 0, 0.5, 0.2747], ["Mn", "8e", 0.2422, 0.2509, 0.7576], ["Al", "2a", 0, 0, 0.3424], ["Al", "2a", 0, 0, 0.6654], ["Al", "2b", 0, 0.5, 0.7279], ["Al", "4d", 0, 0.2982, 0.4973], ["Al", "4d", 0, 0.3417, 0.0181]], "relaxed_in": "r²SCAN", "before_relaxation": {"source": "a calculated one from the Alexandria database", "space_group": "Imm2", "cell": {"a": 4.916, "b": 8.629, "c": 8.583}, "sites": [["Hf", "2a", 0, 0, 0], ["Mn", "2b", 0, 0.5, 0.2759], ["Mn", "8e", 0.2405, 0.2508, 0.7587], ["Al", "2a", 0, 0, 0.3438], ["Al", "2a", 0, 0, 0.6673], ["Al", "2b", 0, 0.5, 0.7285], ["Al", "4d", 0, 0.297, 0.5013], ["Al", "4d", 0, 0.3402, 0.0156]]}}, "values": {"formation_energy_eV_per_atom": -0.279, "energy_above_hull_meV_per_atom": 88, "cohesive_energy_eV_per_atom": 3.94, "band_gap_eV": 0.0, "states_at_fermi_level_per_eV_per_atom": 0.53, "unenhanced_sommerfeld_coefficient_mJ_per_K2_per_mol_of_atoms": 1.25, "density_g_per_cm3": 5.59, "volume_Å3_per_atom": 14.66, "magnetic_order": "antiferromagnetic", "kind_of_order_is_decided_in_this_method": true, "net_moment_μB_per_formula_unit": 0.0, "formation_energy_with_spin_orbit_eV_per_atom": -0.279, "band_gap_with_spin_orbit_eV": 0.0, "states_at_fermi_level_with_spin_orbit_per_eV_per_atom": 0.53, "dimensions_of_bonding": 3, "is_polar": true, "nearest_neighbours_Å": {"Mn–Mn": 2.46, "Mn–Al": 2.49, "Hf–Al": 2.91}, "neighbours": {"Hf": "10 Al at 2.91 to 3.22 Å and 10 Mn (2 at 3.20, 4 at 3.27 and 4 at 3.37 Å)", "Mn1": "4 Mn at 2.54 Å, 6 Al (2 at 2.61, 2 at 2.62 and 2 at 2.71 Å) and 2 Hf at 3.20 Å [distorted icosahedron]", "Mn2": "3 Mn (1 at 2.46, 1 at 2.54 and 1 at 2.61 Å), 7 Al at 2.49 to 2.69 Å and 2 Hf at 3.27 and 3.37 Å [icosahedron]", "Al1": "4 Mn at 2.63 Å, 9 Al at 2.72 to 3.26 Å and 1 Hf at 2.97 Å", "Al2": "6 Mn (4 at 2.62 and 2 at 2.71 Å), 7 Al (1 at 2.81, 2 at 2.97 and 4 at 3.15 Å) and 1 Hf at 2.91 Å", "Al3": "4 Mn at 2.50 Å, 6 Al (2 at 2.66, 2 at 2.72 and 2 at 2.87 Å) and 2 Hf at 3.22 Å [distorted icosahedron]", "Al4": "5 Mn (2 at 2.49 and 3 at 2.61 Å), 5 Al at 2.66 to 2.97 Å and 2 Hf at 3.08 Å", "Al5": "5 Mn (2 at 2.58, 1 at 2.62 and 2 at 2.69 Å), 8 Al at 2.74 to 3.26 Å and 1 Hf at 2.96 Å"}, "lowest_mixture_of_other_formulas": [{"formula": "MnAl", "space_group": "P4/mmm", "share_of_atoms": 0.769, "formation_energy_eV_per_atom": -0.324, "structure_is_from": "the Materials Project"}, {"formula": "HfAl2", "space_group": "P6_3/mmc", "share_of_atoms": 0.231, "formation_energy_eV_per_atom": -0.512, "structure_is_from": "the Materials Project"}], "energy_above_that_mixture_meV_per_atom": 88}, "notes_on_the_results": {"notes": ["In its magnetic order, a distortion strains the crystal by up to 0.4% and shifts atoms by up to 0.02 Å, which is averaged out in the structure that is given."]}, "run_times": {"relaxation_and_ground_state": ["The learned potential PET-OMat, first guess at the structure, which DFT may not use (13 atoms): 12 s on 4 vCPUs (AMD EPYC).", "r²SCAN single point, 3 runs (13 atoms): from 9 s (48 k-points, spin-polarised) to 18 s (256 k-points, light settings) on 4 vCPUs (AMD EPYC), summing to 36 s.", "r²SCAN single point, 24 runs (spin-polarised): from 11 s (13 atoms, 256 k-points, light settings) to 1.8 min (26 atoms, 300 k-points) on 16 vCPUs (AMD EPYC), summing to 11 min.", "r²SCAN relaxation, 8 runs (spin-polarised): from 23 s (13 atoms, 180 k-points, 6 steps) to 78 s (26 atoms, 120 k-points, 6 steps) on 16 vCPUs, summing to 5.1 min.", "r²SCAN single point (13 atoms, 256 k-points, spin-polarised, light settings): 27 s on 16 vCPUs (AMD EPYC).", "r²SCAN single point with band energies (26 atoms, 300 k-points, bands at 191 k-points, spin-polarised): 2.3 min on 16 vCPUs (AMD EPYC).", "r²SCAN single point with density of states (26 atoms, 63 k-points, 504-point k-mesh for the density of states, spin-polarised): 66 s on 16 vCPUs (AMD EPYC).", "r²SCAN+SOC single point with density of states (26 atoms, 63 k-points, 504-point k-mesh for the density of states): 2.4 min on 16 vCPUs (AMD EPYC).", "Together these used 6.1 vCPU-hours."]}}